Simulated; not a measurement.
{"formula": "K2TlGdI6", "space_group": "C2", "property": "magnetic ground state among collinear orders", "method": {"name": "r²SCAN+rVV10", "program": "dft", "known_error": "On compounds whose moments are Gd's in our tests, it told rightly whether a magnet has a net moment or is an antiferromagnet in 74 of 88, and gave a net moment to 14 of the 68 antiferromagnets. Its competing phases and elements may have used any of our builds. Put on one zero, their energies agreed within 0.13 meV per atom in nine of ten, but about one magnetic run in fifty ended in another state."}, "notes": ["The moments are spins alone, and a site's is that within a sphere whose radius is about 0.4 of its atom's shortest bond.", "The values with spin–orbit coupling rest on a further run, with no atom moved and the spins started along c. All the others leave it out.", "Without spin–orbit coupling, the gap in r²SCAN+rVV10 of a halide of Tl or Pb is typically about 10% too narrow.", "With spin–orbit coupling a gap in r²SCAN+rVV10 is usually too narrow, so it needn't be nearer the real one than the gap without."], "caution": "Some of these results are doubtful; see the notes after them.", "values": {"magnetic_order": "ferromagnetic", "kind_of_order_is_decided_in_this_method": false, "net_moment_μB_per_formula_unit": 7.0, "magnetisation_T": 0.18, "site_moments_μB": {"Gd": 7.01}, "with_spin_orbit": {"sizes_of_spin_moments_μB": {"Gd": 6.98}, "net_spin_moment_μB_per_formula_unit": 6.98}, "without_it_on_the_same_k_points": {"sizes_of_spin_moments_μB": {"Gd": 7.01}, "net_spin_moment_μB_per_formula_unit": 7.0}}, "structure": {"cell": {"a": 8.471, "b": 14.512, "c": 8.024, "beta": 111.75}, "sites": [["K", "2a", 0, 0, 0], ["K", "2a", 0, 0.3334, 0], ["Tl", "2b", 0, 0.8435, 0.5], ["Gd", "2a", 0, 0.665, 0], ["I", "4c", 0.2112, 0.6651, 0.7604], ["I", "4c", 0.2363, 0.813, 0.2398], ["I", "4c", 0.2326, 0.5185, 0.2441]], "relaxed_in": "r²SCAN+rVV10", "starting_structure": "a calculated one, made by putting other elements into a structure from the Materials Project or the Crystallography Open Database and relaxing it with the learned potential PET-OMat"}, "ground_state": {"method": "r²SCAN+rVV10", "program": "dft", "energy_above_hull_meV_per_atom": 43}, "notes_on_the_results": {"notes": ["The magnetic order is undecided, since the lowest states are too close to rank with confidence. One of them has opposed spins and no net moment, and the values are for another. The spins lie 8.0 Å or more apart and hardly couple, so they would be paramagnetic at all but the lowest temperatures.", "This is the lowest state found from six collinear starts. With the full k-points, and relaxed only where that promised a gain, the best other state, in which the share of Gd–Gd pairs that are opposed is none at 8.02 Å and all at 8.40 Å, lies within 0.1 meV per Gd of it."]}}